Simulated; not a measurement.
{"formula": "Tl4CdI6", "space_group": "P4/mnc", "property": "the gap and the moments in a hybrid functional", "method": {"name": "a hybrid functional, starting from the crystal as relaxed in r²SCAN+rVV10", "program": "dft", "settings": {"hybrid": "B3LYP"}, "run_in": "B3LYP", "as_run": ["The DFT code calculated the crystal as relaxed in r²SCAN+rVV10, with no atom moved, in B3LYP, which has 20% exact exchange at every range, with parameters fitted to molecules."], "in_general": "Bands and any moments are made self-consistent in the hybrid from the ground state's magnetic order, with atoms held and without spin–orbit coupling. The less a crystal screens, the more exact exchange it needs. In our tests against 125 nonmagnetic solids' measured gaps, HSE06 was mostly nearer where PBE0 gave under 5 eV, which averaged 0.5 too wide. PBE0 was nearer above. Beyond 6.5 eV both fell short. The DFT code gives the levels and the moments, and our own scripts find the band edges among them.", "caveats": ["Spin–orbit coupling, which is left out, may narrow this gap. In our tests on 202 insulators with thallium, pooled over methods from PBE and r²SCAN to hybrids and G₀W₀, it took 0.15 eV off the gap in the median, and up to 1.0."]}, "notes": ["The DFT code calculated the crystal as relaxed in r²SCAN+rVV10, with no atom moved, in B3LYP, which has 20% exact exchange at every range, with parameters fitted to molecules."], "values": {"band_gap_by_B3LYP_in_eV": 3.08}, "structure": {"cell": {"a": 9.102, "c": 9.706}, "sites": [["Tl", "8g", 0.1457, 0.6457, 0.25], ["Cd", "2a", 0, 0, 0], ["I", "4e", 0, 0, 0.2933], ["I", "8h", 0.1417, 0.3122, 0]], "relaxed_in": "r²SCAN+rVV10", "starting_structure": "a measured one from the Crystallography Open Database"}, "notes_on_the_results": {"notes": ["Band gap (B3LYP): 3.08 eV, direct, at Γ. Spin–orbit coupling, which is left out, may narrow this gap. In our tests on 202 insulators with thallium, pooled over methods from PBE and r²SCAN to hybrids and G₀W₀, it took 0.15 eV off the gap in the median, and up to 1.0. r²SCAN+rVV10's own gap is 2.32 eV, and direct."]}, "run_times": {"this_calculation": ["B3LYP single point with band energies (22 atoms, 3×3×3 k-mesh, bands at 5 k-points): 91 s on 32 vCPUs (AMD EPYC)."]}}